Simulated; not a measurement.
{"formula": "MnNi4Ge", "space_group": "C2/m", "property": "plasma frequency and Fermi velocity", "method": {"name": "r²SCAN", "program": "The DFT code and BoltzTraP2 26.3.1", "known_error": "In our tests on 28 metals, its plasma frequencies missed the measured ones by 13% in the median and were mostly too high, most of all in the magnets Fe and FeSn, at 1.7 and 2.6 times the measured."}, "notes": ["BoltzTraP2 interpolated the bands from 2944 irreducible k-points. The sums over the Fermi surface are at 300 K, without spin–orbit coupling. The plasma frequency is Drude's, unscreened. All electrons are taken to have one mean free path λ, which isn't calculated. Correlations that make electrons heavier are left out.", "These are the figures of the magnetic order that is given, and can change much with that order.", "The remaining notes are on the crystal's structure and ground state.", "r²SCAN can give a metal moments that are too large, or that the real one lacks, and can choose the wrong order."], "values": {"plasma_frequency_eV": 3.07, "rms_fermi_velocity_1e5_m_per_s": 2.97, "resistivity_times_mean_free_path_1e-16_ohm_m2": 16.8, "lowest_plasma_frequency_eV": 2.21, "highest_plasma_frequency_eV": 3.58, "resistivity_times_mean_free_path_along_best_axis_1e-16_ohm_m2": 12.5, "resistivity_times_mean_free_path_along_worst_axis_1e-16_ohm_m2": 29.3}, "structure": {"cell": {"a": 7.982, "b": 3.475, "c": 5.169, "beta": 108.12}, "sites": [["Mn", "2a", 0, 0, 0], ["Ni", "4i", 0.3336, 0, 0.1661], ["Ni", "4i", 0.3342, 0, 0.6655], ["Ge", "2c", 0, 0, 0.5]], "relaxed_in": "r²SCAN", "starting_structure": "a calculated one from the Alexandria database"}, "ground_state": {"method": "r²SCAN", "program": "dft", "energy_above_hull_meV_per_atom": 62, "magnetic_order": "antiferromagnetic"}, "notes_on_the_results": {"notes": ["The plasma frequency is 3.58 eV normal to the ab plane, 3.25 along b and 2.21 along a, with a root mean square of 3.07. On their own k-mesh, these sums have 0.46 states per eV and atom at the Fermi level.", "The resistivity times λ is 12.5 × 10⁻¹⁶ Ω m² at 4° from the normal to the ab plane, 15.5 along b and 29.3 at 4° from a, with a harmonic mean of 16.8."]}, "run_times": {"this_property": ["r²SCAN single point with band energies, 15 runs (12 atoms, 640 k-points, spin-polarised): from 30 s (bands at 154 k-points) to 62 s (bands at 421 k-points) on 16 vCPUs (AMD EPYC), summing to 11 min.", "BoltzTraP2, band interpolation and Boltzmann transport, 4 runs (12 atoms, 18 bands): from 7 s (154 irreducible k-points) to 54 s (2,944 irreducible k-points) on 4 vCPUs (AMD EPYC), summing to 78 s.", "Together these used 3.1 vCPU-hours."]}}